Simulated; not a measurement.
{"property": "core-level binding energies and their shifts (XPS)", "surface": "bare Cu(111)", "species": "What this step leaves on the surface.", "step": "Further dissociation, on bare Cu(111): first W(CO)₆ dissociates at its bond to CO; and in this step the fragment gives CO to the face", "equation": "W(CO)₅* → W(CO)₄* + CO*", "notation": "A star marks what is bound to the surface. CO is carbonyl.", "molecules": ["W(CO)₆, hexacarbonyltungsten"], "structure_from": "r²SCAN+rVV10 in our DFT code relaxed it, after a search with a learned potential. In that functional the step's energy is +0.50 eV, where a negative one is downhill. That doesn't show that the step occurs, and the product may have lower forms.", "series": ["Core levels after a step on several surfaces: first W(CO)₆ dissociates at its bond to CO; and in this step the fragment gives CO to the face, changing the surface", "Core levels after a step on bare Cu(111): first WL₆ dissociates at its bond to L; and in this step the fragment gives L to the face, changing the ligand L", "Core levels after a step on bare Cu(111): W(CO)₆ loses one CO after another, the first as it arrives from the gas, changing the number of ligands already lost"], "slab": "The slab was cut from the bulk crystal, with 4 atomic layers. The lowest 2 are held at the bulk's places. Here its cell has 64 Cu, W, 6 C and 6 O in all, on 0.88 nm², which makes 1.14 of the added species per nm².", "definition": "A binding energy is the energy that takes one electron out of that atom's core shell, with the other electrons relaxed and the nuclei held, as in the main line of an X-ray photoelectron spectrum (XPS). It counts from the Fermi level. For a shift from a gas, the clean face's work function is added. A shift is this line less the other, so that a positive one is a higher binding energy. Its initial-state part is the change in the depth of the shell's Kohn–Sham level without a hole, and its final-state part is the rest, which is negative where the hole is better screened. Satellites, multiplets and vibrations are left out.", "method": "Plane-wave PAW DFT in VASP 6.6.1, in r²SCAN, RPBE and PBEsol, all on that one structure, with a cutoff of 450 eV, real-space projectors, Gaussian smearing of 0.15 eV, a shifted 4×4 mesh, and the Coulomb kernel cut off across the vacuum. The PAW files are Cu, W_sv_GW, C and O. Each energy is the difference of two self-consistent total energies, with and without the hole (ΔSCF). The hole is spherical and has no spin, and the rest of the core is frozen. The runs have no spin. The electron goes to the Fermi level. Our own classical correction, for a charge and its mirror image with the calculated dipole, takes out the repulsion of the hole's periodic images. Charges are Bader's, from critic2, and count the hole's own. They're only a rough guide to a shift, since a hole makes its atom's basin swell, and the border between two atoms of one element moves easily. So a species' gain of Bader electrons overstates what the hole draws from the slab, most of all where its atom is bonded to the surface. A bond here is a distance within about 0.4 Å of the sum of two covalent radii.", "scale": "The calculation gives only differences, so each functional is made to match one measured line of each element, which no shift depends on: W 4f7/2 at 31.4 eV from the Fermi level in tungsten (as given by the X-Ray Data Booklet); C 1s at 290.84 eV in CH4 gas (as given by Wang and Chong, 2025); O 1s at 539.9 eV in H2O gas (as given by Ozaki et al., 2016); Cu 2p3/2 at 932.7 eV from the Fermi level in copper (as given by the X-Ray Data Booklet).", "known_errors": "Our lab check was on faces of metals, clean and with atoms or small molecules. r²SCAN missed 19 measured shifts of the substrate's own top atoms by 0.07 eV on average, or 20% of their mean size (RPBE by 0.06 eV and PBEsol by 0.06 eV), and by 0.1 at most, and had the right sign in 15 of the 15 of 0.2 eV or more. It missed 34 binding energies by 0.20 eV on average, or 0.05% (RPBE by 0.26 eV and PBEsol by 0.27 eV), and by 0.7 at most. In a change of those from one species or surface to another it missed by 0.29 eV, or 23% of the changes' mean size. That met our own marks. It had no case like this one, with such a species on this sort of substrate, so these values' errors may be larger. A transition metal's own line in a compound is less sure: r²SCAN missed 6 measured shifts of Ti, Cr, Fe and Co between gases by 0.45 eV on average, or 18% (HSE06 by 0.30 eV). The scale of W is set in a metallic crystal, and carries over to other materials less well. On such scales r²SCAN's binding energies of gases were off from measurements by -0.1 to +0.1 eV for Sn, -1.2 to -0.3 eV for Ti, -1.1 to -0.3 eV for Cr, +0.3 to +0.4 eV for Fe and +0.2 to +0.9 eV for Co (at most 0.3%), and no other element was tested. A distance between such a line and another element's has that error too, and shifts between like compounds should be surer. On the molecules by which we chose the PAW files, r²SCAN's shifts differed on average from those of all-electron PySCF, whose whole core relaxes, by 0.07 eV for W (1%; 4 molecules; 0.03 eV in the final-state part alone), 0.05 eV for C (1%; 10 molecules; 0.03 eV in the final-state part alone), 0.03 eV for O (2%; 8 molecules; 0.05 eV in the final-state part alone) and 0.09 eV for Cu (16%; 3 molecules; 0.10 eV in the final-state part alone). In tests on Al, Cu or Ru, a line moved by 0.02 eV on average and 0.07 at most with the holes twice as far apart, at the same coverage (6 holes, in PBEsol); by 0.01 eV on average and 0.02 at most with a finer k-mesh (6 holes, in PBEsol); by 0.04 eV on average and 0.14 at most with a cutoff of 600 eV and exact projectors (6 holes, in r²SCAN). At the top of a tall species the holes' distance moved one by 0.11 eV. No thicker slab of a metal was tested. No shift of a surface species from a free molecule was checked against measurements, and such a one also has the error of the face's vacuum level. The lines are for this coverage, and include the field of the species in the other cells. In three PBEsol tests outside metals, a quarter of the coverage moved a line by 0.14 to 0.37 eV, or 14 to 27% of the species' change to the vacuum level. A line also depends on its structure: bonds 0.02 Å shorter moved one molecule's Hf 4f by 0.22 eV.", "substrate": {"about": "Its own lines are of a hole in a supercell of 64 atoms of the bulk crystal, at the slab's calculated lattice. The scales' crystals have lattices of their own, so even a pure metal's line can differ a little from the one that sets its scale.", "binding_energy_eV": {"Cu 2p3/2": {"r²SCAN": 932.8, "RPBE": 932.81, "PBEsol": 932.81}}, "clean_face's_work_function_eV": {"r²SCAN": 4.85, "RPBE": 4.61, "PBEsol": 4.92}, "work_function_with_the_species_in_r²SCAN_eV": 5.81}, "lines": [{"line": "W 4f7/2", "atom": "W1", "which_is": "W in C4O4W, bonded to 4 C, and to 4 Cu of the surface", "atoms_like_it_with_itself": 1, "bond_lengths_ang": {"C": [1.96, 1.99, 2.04, 2.05], "surface Cu": [2.52, 2.63, 2.78, 2.92]}, "height_over_the_clean_face's_outermost_heavy_atom_ang": 2.1, "binding_energy_eV": {"r²SCAN": 30.78, "RPBE": 30.8, "PBEsol": 30.76}, "in_r²SCAN": {"bader_charge_without_and_with_the_hole_e": [1.28, 0.89], "species'_gain_of_bader_electrons_with_the_hole": 1.04, "correction_for_the_hole's_images_already_included_eV": -0.01}}, {"line": "C 1s", "atom": "C2", "which_is": "C in CO, bonded to O, and to 3 Cu of the surface", "atoms_like_it_with_itself": 2, "bond_lengths_ang": {"O": [1.16], "surface Cu": [2.03, 2.03, 2.04]}, "height_over_the_clean_face's_outermost_heavy_atom_ang": 1.5, "binding_energy_eV": {"r²SCAN": 285.63, "RPBE": 285.53, "PBEsol": 285.76}, "in_r²SCAN": {"bader_charge_without_and_with_the_hole_e": [0.74, 0.04], "species'_gain_of_bader_electrons_with_the_hole": 1.16, "correction_for_the_hole's_images_already_included_eV": 0.0}}, {"line": "O 1s", "atom": "O3", "which_is": "O in CO, bonded to C", "atoms_like_it_with_itself": 2, "bond_lengths_ang": {"C": [1.16]}, "height_over_the_clean_face's_outermost_heavy_atom_ang": 2.6, "binding_energy_eV": {"r²SCAN": 531.35, "RPBE": 531.33, "PBEsol": 531.43}, "in_r²SCAN": {"bader_charge_without_and_with_the_hole_e": [-1.04, -0.71], "species'_gain_of_bader_electrons_with_the_hole": 1.02, "correction_for_the_hole's_images_already_included_eV": 0.0}}, {"line": "C 1s", "atom": "C4", "which_is": "C in C4O4W, bonded to O and W, and to Cu of the surface", "atoms_like_it_with_itself": 2, "bond_lengths_ang": {"O": [1.16], "W": [2.04], "surface Cu": [2.34]}, "height_over_the_clean_face's_outermost_heavy_atom_ang": 2.5, "binding_energy_eV": {"r²SCAN": 285.53, "RPBE": 285.4, "PBEsol": 285.6}, "in_r²SCAN": {"bader_charge_without_and_with_the_hole_e": [0.75, 0.1], "species'_gain_of_bader_electrons_with_the_hole": 0.92, "correction_for_the_hole's_images_already_included_eV": -0.01}}, {"line": "C 1s", "atom": "C5", "which_is": "C in C4O4W, bonded to O and W", "atoms_like_it_with_itself": 2, "bond_lengths_ang": {"O": [1.15], "W": [1.96]}, "height_over_the_clean_face's_outermost_heavy_atom_ang": 2.9, "binding_energy_eV": {"r²SCAN": 285.48, "RPBE": 285.33, "PBEsol": 285.51}, "in_r²SCAN": {"bader_charge_without_and_with_the_hole_e": [0.82, 0.17], "species'_gain_of_bader_electrons_with_the_hole": 0.87, "range_of_the_like_atoms'_initial-state_shifts_from_this_one_eV": [0.0, 0.07], "correction_for_the_hole's_images_already_included_eV": -0.01}}, {"line": "O 1s", "atom": "O6", "which_is": "O in C4O4W, bonded to C", "atoms_like_it_with_itself": 4, "bond_lengths_ang": {"C": [1.16]}, "height_over_the_clean_face's_outermost_heavy_atom_ang": 3.0, "binding_energy_eV": {"r²SCAN": 531.59, "RPBE": 531.55, "PBEsol": 531.62}, "in_r²SCAN": {"bader_charge_without_and_with_the_hole_e": [-1.14, -0.74], "species'_gain_of_bader_electrons_with_the_hole": 0.86, "range_of_the_like_atoms'_initial-state_shifts_from_this_one_eV": [-0.21, 0.04], "correction_for_the_hole's_images_already_included_eV": -0.01}}, {"line": "Cu 2p3/2", "atom": "Cu7", "which_is": "surface Cu bonded to 9 Cu, and to C and W of the species", "atoms_like_it_with_itself": 2, "bond_lengths_ang": {"Cu": "2.48 to 2.64", "species C": [2.4], "species W": [2.92]}, "height_over_the_clean_face's_outermost_heavy_atom_ang": 0.2, "binding_energy_eV": {"r²SCAN": 932.6, "RPBE": 932.6, "PBEsol": 932.6}, "shifts": [{"from": "the substrate's own line", "eV": {"r²SCAN": -0.2, "RPBE": -0.21, "PBEsol": -0.21}, "initial-state_part_in_r²SCAN_eV": -0.24, "final-state_part_in_r²SCAN_eV": 0.04}], "in_r²SCAN": {"bader_charge_without_and_with_the_hole_e": [0.07, 0.57], "range_of_the_like_atoms'_initial-state_shifts_from_this_one_eV": [0.0, 0.14], "correction_for_the_hole's_images_already_included_eV": 0.0}}, {"line": "Cu 2p3/2", "atom": "Cu8", "which_is": "surface Cu bonded to 9 Cu, and to W of the species", "atoms_like_it_with_itself": 2, "bond_lengths_ang": {"Cu": "2.44 to 2.67", "species W": [2.63]}, "height_over_the_clean_face's_outermost_heavy_atom_ang": -0.1, "binding_energy_eV": {"r²SCAN": 932.71, "RPBE": 932.73, "PBEsol": 932.72}, "shifts": [{"from": "the substrate's own line", "eV": {"r²SCAN": -0.09, "RPBE": -0.09, "PBEsol": -0.09}, "initial-state_part_in_r²SCAN_eV": -0.12, "final-state_part_in_r²SCAN_eV": 0.03}], "in_r²SCAN": {"bader_charge_without_and_with_the_hole_e": [-0.09, 0.41], "range_of_the_like_atoms'_initial-state_shifts_from_this_one_eV": [0.0, 0.24], "correction_for_the_hole's_images_already_included_eV": 0.0}}, {"line": "Cu 2p3/2", "atom": "Cu9", "which_is": "surface Cu bonded to 9 Cu, and to C of the species", "atoms_like_it_with_itself": 6, "bond_lengths_ang": {"Cu": "2.50 to 2.58", "species C": [2.04]}, "height_over_the_clean_face's_outermost_heavy_atom_ang": 0.1, "binding_energy_eV": {"r²SCAN": 932.97, "RPBE": 932.98, "PBEsol": 932.97}, "shifts": [{"from": "the substrate's own line", "eV": {"r²SCAN": 0.17, "RPBE": 0.16, "PBEsol": 0.16}, "initial-state_part_in_r²SCAN_eV": 0.19, "final-state_part_in_r²SCAN_eV": -0.02}], "in_r²SCAN": {"bader_charge_without_and_with_the_hole_e": [0.11, 0.57], "range_of_the_like_atoms'_initial-state_shifts_from_this_one_eV": [-0.04, 0.08], "correction_for_the_hole's_images_already_included_eV": 0.0}}], "agreement_of_the_functionals": {"shifts_whose_sign_they_agree_on": 2, "shifts_whose_sign_they_disagree_on": 0, "other_shifts_within_0.1_eV_of_zero_in_one_or_more": 1, "their_mean_span": "0.01 eV, or 6% of the shifts' mean size"}, "clean_face's_top_atoms'_binding_energies_in_r²SCAN_eV": ["Cu bonded to 9 Cu, 0.0 Å deep: 932.48", "Cu bonded to 12 Cu, 2.0 Å deep: 932.77"], "structure": {"about": "In Å, with z along the outward normal. The atoms with lines are numbered, and the rest of the species and the slab's nearest atoms follow.", "cell_ang": [[10.07, 0.0, 0.0], [-5.035, 8.721, 0.0], [0.0, 0.0, 21.0]], "atoms": ["W1 0.00 0.00 0.00", "C2 1.12 5.93 -0.62", "O3 1.13 5.94 0.54", "C4 -0.36 -1.97 0.40", "C5 -1.77 0.23 0.82", "O6 -0.61 -2.99 0.87", "Cu7 -0.14 2.20 -1.91", "Cu8 -1.50 0.12 -2.17", "Cu9 1.12 4.45 -2.03", "O -2.82 0.36 1.28", "C 0.17 1.99 0.46", "O 0.21 3.02 0.98", "C 2.42 -3.59 -0.62", "O 2.45 -3.61 0.54", "C 1.05 -0.17 1.69", "O 1.67 -0.28 2.64", "Cu 3.63 -4.28 -2.07", "Cu -0.14 6.67 -2.03", "Cu 2.36 6.65 -2.05", "Cu 1.11 -4.25 -2.04", "Cu 2.36 -2.05 -1.97", "Cu -0.16 -2.00 -1.94", "Cu -2.68 0.84 -4.17", "Cu -1.41 -1.37 -4.12", "Cu -2.68 2.27 -2.10", "Cu -3.97 0.14 -2.13", "Cu 1.18 0.13 -2.23", "Cu -0.16 0.83 -4.16", "Cu 1.09 3.01 -4.08", "Cu 2.39 2.28 -2.08", "Cu 3.64 4.46 -2.11", "Cu -0.16 5.19 -4.12", "Cu 2.37 5.19 -4.14", "Cu -1.39 3.00 -4.09", "Cu -3.92 -1.35 -4.14", "Cu -2.66 5.20 -4.16", "Cu 3.62 3.02 -4.14"]}, "run_times": ["the ground state of a slab in VASP, in PBEsol and then RPBE and then r²SCAN (77 atoms): 2,454 s on 16 vCPUs (Intel Xeon).", "a core hole of a slab in VASP, in PBEsol and then RPBE and then r²SCAN, 9 runs (77 atoms): 1,836 to 3,344 s each on 16 vCPUs (AMD EPYC, Intel Xeon)."]}